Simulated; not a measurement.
{"formula": "BaAuSb3", "space_group": "P2_1/m", "property": "electric field gradients and quadrupole couplings", "method": {"name": "r²SCAN+rVV10", "program": "dft", "known_error": "These runs use's own PAW data, which differ from the ground state's."}, "notes": ["The gradients are for atoms at rest. Vzz is the tensor's principal value of largest size. A coupling is the size of eQVzz/h, for the isotope's tabulated quadrupole moment Q (Stone, IAEA, INDC(NDS)-0833, 2021). A site's number counts its element's sites in the structure's order.", "Spin–orbit coupling is left out, which can move the gradients at and beside Au and Sb. In our tests it moved some heavy elements' by next to nothing, and Bi's in Bi₂Se₃ by over half."], "caution": "Some of these results are doubtful; see the notes after them.", "values": {"sites": {"Ba": {"Vzz_1e21_V_per_m2": -4.45, "asymmetry": 0.14, "isotope": "137Ba", "quadrupole_coupling_size_MHz": 25.4, "highest_NQR_line_MHz": 12.7}, "Au": {"Vzz_1e21_V_per_m2": -8.2, "asymmetry": 0.48, "Vzz_axis": "towards a neighbouring Sb", "isotope": "197Au", "quadrupole_coupling_size_MHz": 109, "highest_NQR_line_MHz": 56.3}, "Sb1": {"Vzz_1e21_V_per_m2": -27.9, "asymmetry": 0.69, "isotope": "121Sb", "quadrupole_coupling_size_MHz": 366, "highest_NQR_line_MHz": 102}, "Sb2": {"Vzz_1e21_V_per_m2": -27.3, "asymmetry": 0.1, "isotope": "121Sb", "quadrupole_coupling_size_MHz": 359, "highest_NQR_line_MHz": 107}}}, "structure": {"cell": {"a": 6.339, "b": 7.24, "c": 6.51, "beta": 101.78}, "sites": [["Ba", "2e", 0.2063, 0.25, 0.2186], ["Au", "2e", 0.6634, 0.25, 0.9301], ["Sb", "2e", 0.9156, 0.25, 0.6322], ["Sb", "4f", 0.3046, 0.0091, 0.7499]], "relaxed_in": "r²SCAN+rVV10", "starting_structure": "a calculated one from the Alexandria database"}, "ground_state": {"method": "r²SCAN+rVV10", "program": "dft", "energy_above_hull_meV_per_atom": 88, "magnetic_order": "none"}, "notes_on_the_results": {"notes": ["By Löwdin's projections in the DFT code, Au's d orbitals hold 9.64 electrons, and dxy + dx²−y² − (dxz + dyz)/2 − dz² is −0.01, with z along the axis of Vzz. These counts move charge from anions to cations, so they compare only between sites with like neighbours, and to about 0.03 electron. A positive imbalance makes Vzz more positive, but uneven p orbitals, which aren't counted, often outweigh it.", "The gradient at Au is less sure than the known error says. Those of linear gold(I) were 11 to 38% too small, and those of square-planar gold(III) up to 1.9 mm/s off, most of all where the measured one is near zero.", "At Ba, Sb1 and Sb2, a coarser mesh of k-points may change the gradient by up to a quarter, or by 0.04 × 10²¹ V/m² where it is small."]}, "run_times": {"this_property": ["r²SCAN+rVV10 single point with electric field gradients (10 atoms, 1,400 k-points): 2.4 min on 16 vCPUs (Intel Xeon).", "r²SCAN+rVV10 single point with electric field gradients on a coarser k-mesh as a check (10 atoms, 640 k-points): 1.7 min on 4 vCPUs (Intel Xeon).", "r²SCAN+rVV10 single point (10 atoms, 300 k-points): 22 s on 16 vCPUs (AMD EPYC).", "Together these used 51 vCPU-minutes."]}}